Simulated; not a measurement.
{"formula": "Cu3VS4", "space_group": "P-43m", "property": "the optical frequencies, with the atoms that move in each", "method": {"name": "lattice dynamics at Γ, starting from the crystal as relaxed in optB86b-vdW", "program": "VASP 6.6.1", "run_in": "optB86b-vdW", "as_run": ["VASP calculated the vibrations at Γ from displacements in optB86b-vdW, for the relaxed crystal."], "in_general": "The harmonic frequencies at the zone centre of the primitive cell are calculated in the ground state's own method and magnetic order, for a metal or an insulator. They leave out the longitudinal shift, anharmonicity and the rest of the zone, so they can't show that a crystal is stable. Against 15 or more crystals' measurements, r²SCAN's and HSE06's highest frequency was typically 2 or 3% off, more if soft. Our DFT code gives the force constants, or VASP the forces on displaced atoms, from which our own scripts take them. The scripts impose the crystal's symmetry and the acoustic sum rule, and find the modes."}, "notes": ["VASP calculated the vibrations at Γ from displacements in optB86b-vdW, for the relaxed crystal."], "values": {"lowest_optical_vibration_at_Γ_in_cm⁻¹": 87, "highest_vibration_at_Γ_without_the_longitudinal_shift_in_cm⁻¹": 436}, "structure": {"cell": {"a": 5.359}, "sites": [["Cu", "3c", 0, 0.5, 0.5], ["V", "1b", 0.5, 0.5, 0.5], ["S", "4e", 0.2607, 0.2607, 0.2607]], "relaxed_in": "optB86b-vdW", "starting_structure": "a measured one from the Crystallography Open Database"}, "notes_on_the_results": {"notes": ["Optical vibrations at Γ in cm⁻¹, each with the element that has the largest share of its kinetic energy: 87 (×3, 83% Cu), 159 (×3, 91% Cu), 210 (×3, 38% S), 275 (×3, 83% S), 292 (×3, 80% S), 309 (×2, 100% S), 378 (100% S), 436 (×3, 51% V). In a polar crystal these are the transverse frequencies.", "Each element's frequency in cm⁻¹, if one of its atoms moved in every primitive cell, all in step, with the other atoms held, as a root mean square over sites and directions: Cu 163, V 333 and S 295. The root mean square of all the frequencies at Γ, with the three acoustic ones as zero, is 260 cm⁻¹."]}, "run_times": {"this_calculation": ["VASP, optB86b-vdW forces in one displaced cell for Γ phonons, 8 runs (8 atoms, 128 k-points): 76 s to 2.8 min each on 16 vCPUs, summing to 15 min."]}}